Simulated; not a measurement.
{"property": "adsorption energy", "adsorbate": "MgCp2", "adsorbate_name": "bis(cyclopentadienyl)magnesium", "adsorbate_formula": "C10H10Mg", "surface": "TiN(111), with a full layer of NH in the places of the next N", "series": ["Adsorption of the compounds MCp2 on TiN(111), with a full layer of NH in the places of the next N, changing the central atom M", "Adsorption of MgCp2 on NHx-ended nitrides, changing the nitride", "Adsorption of MgCp2 on TiN(111), changing how the surface is ended"], "definition": "The energy of the slab with one adsorbate, less those of the relaxed clean slab and the free adsorbate, so that a negative one means binding. It has no zero-point, thermal or spin–orbit term.", "method": "Plane-wave PAW DFT, with a dipole correction and Gaussian smearing of 0.2 eV, extrapolated to none. r²SCAN+rVV10 relaxed the slabs at a cutoff of 570 eV with a shifted 2×2 mesh, and their energies are single points with a shifted 3×3 mesh. rev-vdW-DF2 and vdW-DF2 each relaxed the lowest structure and its references again, with no search of its own (so a looser form may be lower in it) and with the slab scaled to its own lattice, at 510 eV (570 for vdW-DF2). The free adsorbate is in a box, at Γ with 0.01 eV of smearing, relaxed from a conformer that the learned potential OrbMol chose. The DFT code's cutoffs are the middle of a smooth edge, and its single points have its search for lower electronic states. The slab's runs have no spin.", "slab": "The slab was cut from the bulk crystal, with 7 atomic layers, of which 4 are Ti. The lowest 3 are held at the bulk's places. A held layer of O covers its back. Its cell has 48 Ti, 48 N, 12 H and 12 O, and one adsorbate on one side, which is 1.08 per nm².", "search": "The learned potential PET-MAD with D3 and another learned potential proposed poses from 240 starts and 48 further moves. DFT took a few steps in 14 trials, and went on to relax 4. The search was for the whole molecule, and didn't look for its reactions, whose products may lie much lower. A further search with PET-MAD, from 80 more starts, let the molecule's ligands slip on its metal, and DFT's trials include its best whole poses. Starts were put in contact, so a barrier may lie between the gas and a structure here.", "known_errors": "This sort of face wasn't checked against measurements. On others r²SCAN+rVV10 mostly bound small adsorbates too strongly, with mean errors of 23% for atoms, radicals and CO on bare metals, 31% for other molecules there and 41% on bare conducting compounds. Against the RPA on its own structures, on Cu, Ru, Mo and TiN, r²SCAN+rVV10 bound molecules more strongly by 0.42 eV on average (44%, in 38 cases), and atoms and radicals by 0.45 eV (12%, in 17). rev-vdW-DF2 did so by 21% and 13%. In 70 random cases, two searches that were at least as thorough as this one differed by over 0.05 eV in five (by up to 1.2 eV, or about 50%), and in a sixth only one of them found a minimum with the molecule whole. So a lower structure is missed in a few per cent or more. In 25 cases, 1.3 to 2 times the area moved the energy by 0.02 eV on average (1%), and 0.19 at most. On ten metallic faces two more held layers moved CO's and O's energies by 0.06 eV on average (2%), and by 0.13 at most.", "notes": ["The full, ordered layer is an idealised ending."], "adsorption_energy_eV": {"r²SCAN+rVV10": -0.57, "rev-vdW-DF2": -0.48, "vdW-DF2": -0.5}, "agreement": "The 3 functionals agree on the sign. They span 0.09 eV, or 16% of r²SCAN+rVV10's value.", "log10_of_the_desorption_rate_per_s": {"about": "Only an estimate, which takes the binding energy for the barrier. Its prefactor of 1e16 per second is assumed, and could be off by two or three powers of ten. Each 0.1 eV of error in the energy is about another, and r²SCAN+rVV10 mostly binds too strongly, so the true rate is probably higher, and may lie outside the range. A reaction may come first.", "150 °C": {"r²SCAN+rVV10": 9, "range_over_the_functionals": [9, 10]}, "300 °C": {"r²SCAN+rVV10": 11, "range_over_the_functionals": [11, 12]}}, "in_r²SCAN+rVV10": {"geometry": {"about": "A bond here is a distance within 0.4 Å of the sum of two covalent radii, or 0.3 Å with H.", "binding": "No atom of it is within bonding distance of the surface, and it has no ordinary hydrogen bond.", "pair_that_comes_nearest_to_a_bond_ang": {"adsorbate H to surface H": 2.05}, "height_of_its_lowest_C_over_the_outermost_N_ang": 3.05, "largest_move_in_the_slab_but_for_H_ang": {"Ti": 0.02}, "shortest_distance_to_its_periodic_images_ang": 4.8}, "parts_of_the_energy_eV": {"straining_the_slab": 0.02, "straining_the_adsorbate": 0.01, "between_its_periodic_images_without_the_slab": 0.0, "joining_the_two_in_those_shapes": -0.6}, "rVV10's_term_within_the_whole_eV": -0.45, "bader_charges_e": {"net_on_the_adsorbate's_atoms": -0.01}, "dipole_of_the_free_adsorbate_debye": 0.0, "work_function_clean_and_covered_eV": [2.49, 2.57], "structure": {"about": "In Å, from the slab's nearest atom, with z along the outward normal.", "cell_ang": [[10.347, 0.0, 0.0], [-5.174, 8.961, 0.0], [0.0, 0.0, 31.0]], "adsorbate": ["Mg -2.33 -0.04 3.17", "C -2.54 -2.23 2.40", "C -3.80 -1.59 2.24", "C -4.29 -1.26 3.52", "C -3.33 -1.69 4.48", "C -2.26 -2.29 3.78", "H -1.92 -2.62 1.60", "H -4.30 -1.41 1.29", "H -5.23 -0.77 3.74", "H -3.42 -1.59 5.55", "H -1.38 -2.73 4.23", "C -2.34 2.21 2.58", "C -2.26 2.14 4.00", "C -1.04 1.50 4.34", "C -0.36 1.19 3.13", "C -1.16 1.62 2.05", "H -3.14 2.65 2.01", "H -3.00 2.51 4.69", "H -0.68 1.31 5.34", "H 0.61 0.71 3.05", "H -0.92 1.54 1.00"], "nearest_atoms_of_the_slab": ["H 0.00 0.00 0.00", "H -2.73 1.58 -0.01", "H -0.02 3.17 0.01", "H -2.59 -1.34 0.00", "H -5.23 -2.95 0.01", "H -5.26 0.16 0.01", "H -2.67 -4.39 0.01", "H 0.00 -2.89 0.01", "N -0.04 0.11 -1.01", "N -2.64 1.61 -1.02", "N -0.04 3.11 -1.01", "H -2.61 4.58 0.01", "N -2.63 -1.38 -1.01", "N -5.22 -2.88 -1.01", "N -5.22 0.12 -1.00", "H -5.24 3.09 0.01", "N -2.63 -4.37 -1.01", "N -0.04 -2.87 -1.00", "Ti -4.35 -1.38 -2.06", "Ti -1.76 0.12 -2.08", "Ti 0.82 1.61 -2.06", "Ti -1.76 3.10 -2.07", "H 2.54 1.61 0.02", "N -2.63 4.59 -1.00", "Ti -1.76 -2.87 -2.07", "N -5.22 3.10 -1.01", "H -7.80 -1.40 0.01"]}}, "as_the_other_functionals_relaxed_it": {"rev-vdW-DF2": {"lattice_longer_by_percent": 0.1, "distance_from_its_H_to_H_ang": 2.06}, "vdW-DF2": {"lattice_longer_by_percent": 2.5, "distance_from_its_H_to_H_ang": 2.22}}, "orbital_levels_from_the_vacuum_eV": {"about": "An empty level within 1.2 eV of the vacuum is left out.", "r²SCAN+rVV10": {"free_adsorbate": {"highest_filled": -5.53}}}, "runs_below": "They are those on the slab with its adsorbate, and any that ran out of memory. The references' had like inputs, and are left out with their warnings. The first steps were stopped after six on purpose, which the DFT code can call a failure.", "run_times": ["relaxations with a learned potential, and not DFT (141 atoms): 45 s on one shared H100.", "search for poses with the learned potential PET-MAD-S 1.6.0 and D3, 2 runs (141 atoms): 1,805 to 1,966 s each on 16 vCPUs (AMD EPYC).", "r²SCAN+rVV10 first steps from several poses in the DFT code, 4 runs (141 atoms): 636 to 2,568 s each on 8 vCPUs (AMD EPYC, Intel Xeon).", "r²SCAN+rVV10 relaxation, 4 runs (141 atoms): 105 to 133 s each on 8 vCPUs (AMD EPYC).", "run in the DFT code that needed more memory, 2 runs: 398 to 1,056 s each on 8 vCPUs (AMD EPYC).", "r²SCAN+rVV10 single point (141 atoms): 462 s on 16 vCPUs (AMD EPYC).", "r²SCAN+rVV10 single point, 3 runs (141 atoms): 728 to 870 s each on 8 vCPUs (AMD EPYC).", "rev-vdW-DF2 relaxation (141 atoms): 467 s on 8 vCPUs (AMD EPYC).", "rev-vdW-DF2 single point (141 atoms): 209 s on 8 vCPUs (AMD EPYC).", "vdW-DF2 relaxation (141 atoms): 734 s on 8 vCPUs (AMD EPYC).", "vdW-DF2 single point (141 atoms): 140 s on 16 vCPUs (AMD EPYC)."]}